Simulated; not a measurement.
{"step": "NH3* + F* → NH2* + HF*", "face": "Co(0001)", "about": "Part of a network of reactions for the thermal atomic layer deposition of Co on itself. The slab was cut from the crystal at rev-vdW-DF2's lattice (a = 2.478, c = 4.003 Å), and is 6.0 Å thick, with its lowest 50% of atoms held. It's a magnet in rev-vdW-DF2, with up to 1.7 μB on an atom, and the learned potentials that proposed its structures take no spin. In rev-vdW-DF2's tests of this slab with Cl, CO and an adatom, a finer k-mesh than the energies' moved an energy of adsorption by up to 0.02 eV (1.2%), a wider cell (where the site was the same) by 0.01 eV (0.7%), and more held layers by 0.02 eV (0.9%), where the percentages are of those energies' mean size. r²SCAN+rVV10 makes the clean slab a stronger magnet than rev-vdW-DF2 does (1.80 μB an atom against 1.67), and can stand apart on it: counted from CH₄ and H₂, it puts a C atom 0.67 eV higher, against at most 0.13 on the pure metals without spin.", "method": "Plane-wave PAW DFT in our DFT code. rev-vdW-DF2 made the structures and vibrations, from starts that learned potentials proposed, and r²SCAN+rVV10, optB88-vdW and RPBE are single points on those structures. optB88-vdW is close kin to rev-vdW-DF2, so their agreement shows little, and RPBE has no dispersion, so it binds large fragments too weakly. A star marks what is adsorbed. Each fragment is alone in its cell on a clean face, where a film that grows is crowded and rough. Energies are electronic, with no zero-point energy unless they say so. The slab is Co64, with its lowest 32 atoms held, in a cell of 0.85 nm² by 22.5 Å, with a dipole correction. Its k-mesh is 2×2 shifted for structures and 3×3 shifted for energies, which are extrapolated from a Gaussian smearing of 0.2 eV. Each energy had a search for lower electronic states. rev-vdW-DF2's also tested for a magnet, and the other methods have spin only where it found one. Wavenumbers are with the slab held still, so by the reduced mass the stretch of a bond to one of its atoms is too low, by up to about half where that atom is much the lighter. Reactants and products are each at their lowest found, and apart, from runs that aren't among those timed here. Atoms count as bonded within 1.22 times the sum of their covalent radii plus 0.1 Å, and hollows of different stacking aren't told apart.", "search": "The learned potential PET-MAD began 18 scans and 40 guesses with the bonds half made, and refined the lowest, which it also tried at 24 other places. Another learned potential climbed from 32 copies of the lowest tops. DFT tried 2 of the lowest paths, and a lower one may exist. Moves between sites and conformers are taken to be faster than the step. One calculator jumped between all these structures, which is the likely cause of any warning on its trajectory's energy.", "known_errors": ["Against 15 barriers of small molecules on Ru, Rh, Ir and NiAl, derived from measurements (three are those of functionals that match molecular beams, one of them RPBE), the mean absolute error was 0.41 eV (46% of the mean size) in rev-vdW-DF2, 0.50 (55%) in r²SCAN+rVV10, 0.35 (39%) in optB88-vdW and 0.16 (18%) in RPBE. On average rev-vdW-DF2 put the 7 from the gas 0.56 eV (77%) too low, the 5 splittings on the surface 0.29 eV (31%) too low and the 3 recombinations 0.28 eV (22%) too high. In rev-vdW-DF2, 29 differences between them of over 0.2 eV (0.87 on average) were 58% off, and 86% had the right sign. So rev-vdW-DF2 missed our pass mark (0.2 eV and 25%, with differences under 50% off and 85% right in sign). RPBE met it. Trends between faces are barely tested. No measured case had a halogen, a precursor or a large ligand, or was on Mo or a silicide.", "A random 162 steps were searched again on PET-MAD alone, about three times as hard and from another seed. In rev-vdW-DF2 its top was over 0.1 eV lower (about 14% of a typical barrier) in 24, and that much higher in 11. Only 10 of the lower ones were converged saddles that lead to the products, and those were at most 0.5 eV lower.", "As a test of the program alone, VASP made r²SCAN+rVV10 single points on the same structures for 1099 steps of smaller fragments without spin. Its barriers differed from our DFT code's by a mean 0.004 eV (0.6% of their mean size), and by at most 0.03."], "outcome": "The top is a saddle that was converged on DFT's forces, with a negative curvature along its mode. DFT relaxations from its two sides gave the structures before and after it. Those could stop at 0.05 eV/Å, so either may be a shelf and no true minimum.", "top_above_the_reactants_eV": {"rev-vdW-DF2": 0.83, "r²SCAN+rVV10": 1.05, "optB88-vdW": 0.87, "RPBE": 0.87, "range": "0.22 eV, 24% of their mean size (0.22 eV without RPBE)"}, "reaction_energy_eV": {"rev-vdW-DF2": 0.82, "r²SCAN+rVV10": 1.14, "optB88-vdW": 0.87, "RPBE": 0.66, "range": "0.48 eV, 55% of their mean size (0.32 eV without RPBE)", "signs": "agree"}, "rates": {"about": "By transition-state theory, at kT/h over the highest in free energy of the top and the two sides, with no tunnelling, diffusion or count of equivalent paths. Where two fragments meet, a constant is per site, and is to be multiplied by both coverages. The adsorbate's atoms vibrate harmonically on a rigid slab, with imaginary modes and those under 50 cm⁻¹ raised to that, which understates the entropy of what is loosely bound.", "°C": [200, 300, 400], "forward": {"rev-vdW-DF2_zero_point_change_to_the_top_eV": -0.13, "rev-vdW-DF2_prefactor_over_the_top_at_300_°C_per_s": "2.4e+12", "log10_rate_constant_per_s": {"rev-vdW-DF2": [4.9, 6.2, 7.1], "r²SCAN+rVV10": [2.5, 4.3, 5.5], "optB88-vdW": [4.5, 5.8, 6.8], "RPBE": [4.5, 5.8, 6.8], "range": [2.4, 1.9, 1.6], "range_without_RPBE": [2.4, 1.9, 1.6]}}, "backward": {"rev-vdW-DF2_zero_point_change_to_the_top_eV": -0.02, "rev-vdW-DF2_prefactor_over_the_top_at_300_°C_per_s": "1.8e+11", "log10_rate_constant_per_s": {"rev-vdW-DF2": [11.4, 11.3, 11.3], "r²SCAN+rVV10": [12.4, 12.2, 12.0], "optB88-vdW": [11.5, 11.3, 11.3], "RPBE": [9.2, 9.5, 9.7], "range": [3.2, 2.7, 2.3], "range_without_RPBE": [1.0, 0.9, 0.7]}}}, "in_rev-vdW-DF2": {"apart": {"NH3*": "N to 1 Co", "F*": "F to 3 Co", "HF*": "no bond to the slab", "NH2*": "N to 2 Co"}, "along_the_path": {"before": {"eV_against_the_top_on_the_structures_mesh": -0.73, "parting_N1–H3_Å": 1.04, "forming_H3–F5_Å": 1.75, "bonded": "N to 1 Co; F to 1 Co"}, "top": {"eV_against_the_top_on_the_structures_mesh": 0.0, "parting_N1–H3_Å": 1.47, "forming_H3–F5_Å": 1.07, "bonded": "N to 2 Co; F to 1 Co"}, "after": {"eV_against_the_top_on_the_structures_mesh": -0.1, "parting_N1–H3_Å": 2.86, "forming_H3–F5_Å": 0.95, "bonded": "N to 2 Co"}}, "at_the_top": {"bonds_to_the_slab_Å": {"N1–Co(s)": [2.08, 2.16], "F5–Co(s)": [2.17]}, "own_bonds_Å": {"N1–H2": 1.03, "N1–H4": 1.03, "H3–F5": 1.07}, "bader_charge_e": -0.56, "bader_charges_e": {"N1": -1.18, "H2": 0.36, "H3": 0.62, "H4": 0.36, "F5": -0.73}, "work_function_eV": {"clean": 5.21, "with_it": 4.83}, "d_band_centre_of_the_bonded_atoms_when_clean_eV": -1.39, "moment_of_the_cell_μB": {"clean": 106.89, "with_it": 106.77}, "largest_move_of_a_slab_atom_Å": 0.12, "wavenumbers_cm-1": "245i 79 117 123 255 373 482 574 700 1179 1223 1489 1558 3294 3394", "structure_Å": "N1 0.00 0.00 1.79; H2 0.92 -0.19 2.22; H3 0.08 1.43 2.09; H4 -0.70 -0.45 2.39; F5 0.28 2.48 2.19; Co(s) 0.47 -1.28 0.11; Co(s) -0.75 0.80 0.03; Co(s) 0.49 2.99 0.09"}}, "notes": ["In r²SCAN+rVV10 the top lies below the reactants or the products, so the barrier is only the rise to the higher of those."], "run_times": ["a search for a fragment's poses with the learned potential PET-MAD (68 atoms): 150 s on 16 vCPUs (Intel Xeon).", "a search for a step's saddles with the learned potential PET-MAD (69 atoms): 597 s on 16 vCPUs (AMD EPYC).", "rev-vdW-DF2 search for a saddle and its ends in our DFT code, with the learned potential PET-MAD choosing the steps (69 atoms): 876 s on 16 vCPUs (AMD EPYC).", "rev-vdW-DF2 relaxation of a slab in our DFT code (64 atoms): 82 s on 16 vCPUs (Intel Xeon).", "rev-vdW-DF2 single point on a slab in our DFT code, with a search for lower electronic states, 3 runs (64 to 69 atoms): 138 to 294 s each on 16 vCPUs (AMD EPYC, Intel Xeon).", "r²SCAN+rVV10 single point on a slab in our DFT code, with a search for lower electronic states, 2 runs (64 to 69 atoms): 241 to 888 s each on 16 vCPUs (AMD EPYC, Intel Xeon).", "optB88-vdW single point on a slab in our DFT code, with a search for lower electronic states, 2 runs (64 to 69 atoms): 228 to 277 s each on 16 vCPUs (AMD EPYC, Intel Xeon).", "RPBE single point on a slab in our DFT code, with a search for lower electronic states, 2 runs (64 to 69 atoms): 124 to 128 s each on 16 vCPUs (AMD EPYC).", "searches for saddles and their ends with a learned potential, and not DFT (69 atoms): 22 s on one shared H100.", "rev-vdW-DF2 force constants of an adsorbate by finite differences in our DFT code (69 atoms): 589 s on 16 vCPUs (AMD EPYC)."]}